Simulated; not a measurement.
{"formula": "CaBeF4", "space_group": "I4_1/amd", "property": "band gap", "method": {"name": "HSE06, without phonons or spin–orbit coupling, but for the values that name the coupling", "program": "dft"}, "structure": {"origin_choice": 2, "cell": {"a": 6.908, "c": 6.028}, "sites": [["Ca", "4a", 0, 0.75, 0.125], ["Be", "4b", 0, 0.25, 0.375], ["F", "16h", 0, 0.0739, 0.2143]], "relaxed_in": "r²SCAN", "starting_structure": "a calculated one from the Open Quantum Materials Database"}, "values": {"band_gap_eV": 10.37, "gap_type": "direct", "valence_top_at": "Γ", "conduction_bottom_at": "Γ", "least_direct_gap_eV": 10.37, "band_gap_with_spin_orbit_eV": 10.37}, "ground_state": {"method": "r²SCAN", "program": "dft", "energy_above_hull_meV_per_atom": 0, "band_gap_eV": 8.95, "magnetic_order": "none"}, "notes_on_the_results": {"notes": ["Spin–orbit coupling doesn't change the gap in r²SCAN on this structure, and so is taken not to change HSE06's."], "on_the_method": {"known_error": "In our tests on 19 halides to which it gave over 6 eV, HSE06 was 2 eV narrower than the measured gap on average."}}, "run_times": {"this_property": ["HSE06 single point with band energies (12 atoms, 32 k-points, bands at 1 k-point): 7 s on 16 vCPUs (AMD EPYC).", "r²SCAN+SOC single point with band energies (12 atoms, 4×4×4 k-mesh, with a search for the band edges over many further k-points): 5 s on 16 vCPUs (Intel Xeon).", "Together these used 3.2 vCPU-minutes.", "Of these, the runs added for a study of the band edges with spin–orbit coupling (methods run: r²SCAN+SOC) used 80 vCPU-seconds.", "A calculation may also rest on runs that weren't added for it."]}}